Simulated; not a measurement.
{"material": "an amorphous solid of 50.0% C, 50.0% Si by atoms, at 2.86 g/cm³", "nominal_atomic_percent": {"C": 50.0, "Si": 50.0}, "how_its_cells_were_made": "Learned potentials (NEPs) cooled 6 melts of about 100 atoms (starting temperature 3700 to 3900 K) at 32 to 140 K/ps, at the stated density. Of several coolings of each, the amorphous one of lowest energy was annealed by the learned potential PET-MAD. The amorphous ones were 5 from the NEP fitted to PBEsol. VASP, in r²SCAN+rVV10 without spin, then relaxed each glass's atoms at 0 K. Springs hindered gas molecules from forming while it was hot. The density is an input. So fast a quench leaves far more dangling bonds than a real film has, and the composition may really crystallise or unmix.", "remarks": ["Some of these results are doubtful; see the notes after them."], "cell": "Number 1 of 5. One cell's values scatter about the glass's.", "atoms_in_the_cell": {"C": 50, "Si": 50}, "structure": {"method": "A learned potential's quench, last relaxed in r²SCAN+rVV10 by our DFT code.", "cubic_cell_side_angstrom": 10.519, "positions_angstrom": {"C": [[7.77, 0.96, 8.85], [8.82, 0.19, 6.22], [10.19, 6.33, 7.81], [4.96, 2.23, 2.11], [6.32, 6.9, 3.67], [7.79, 2.89, 0.37], [2.95, 6.7, 5.45], [9.77, 3.23, 2.89], [1.71, 9.52, 0.85], [8.96, 3.66, 7.07], [5.85, 0.96, 6.42], [4.0, 5.3, 2.76], [1.02, 5.77, 2.62], [2.43, 8.38, 3.43], [2.33, 0.51, 8.88], [2.1, 7.98, 8.6], [4.95, 1.95, 9.69], [2.77, 6.44, 0.21], [3.42, 9.35, 6.32], [1.53, 3.54, 8.27], [1.24, 4.25, 5.44], [0.4, 8.61, 5.84], [4.76, 6.85, 8.02], [7.74, 8.39, 8.67], [7.2, 6.29, 6.46], [2.61, 3.54, 0.55], [9.34, 5.82, 4.6], [4.44, 0.08, 3.8], [3.35, 1.99, 6.22], [5.44, 4.71, 0.2], [0.05, 1.52, 0.29], [2.19, 2.31, 3.16], [10.19, 9.56, 8.84], [0.68, 1.46, 6.07], [3.13, 10.18, 1.22], [7.57, 0.72, 3.61], [8.32, 9.88, 0.94], [5.93, 3.78, 7.95], [4.87, 9.76, 8.98], [2.8, 4.55, 8.12], [4.68, 4.56, 5.7], [5.9, 7.45, 0.46], [9.82, 8.24, 2.99], [7.17, 4.18, 4.19], [8.02, 5.48, 9.29], [5.85, 7.98, 2.81], [8.34, 5.68, 1.65], [10.27, 7.37, 0.14], [0.03, 4.5, 0.14], [0.07, 0.22, 3.32]], "Si": [[7.2, 0.06, 5.4], [4.45, 3.77, 9.25], [1.63, 7.89, 10.44], [0.45, 1.84, 2.4], [7.72, 3.64, 8.7], [1.91, 2.49, 5.07], [3.43, 1.05, 2.55], [10.47, 10.43, 5.33], [0.2, 4.47, 7.16], [4.02, 9.1, 2.77], [0.96, 9.22, 2.58], [3.06, 6.36, 8.82], [5.68, 5.43, 7.14], [9.95, 7.55, 4.66], [5.38, 5.09, 4.08], [2.89, 4.99, 6.16], [3.44, 3.47, 2.17], [6.52, 9.15, 1.43], [9.08, 3.99, 1.26], [5.88, 0.76, 2.8], [6.99, 5.85, 0.25], [1.65, 5.09, 0.94], [2.61, 6.46, 3.52], [3.87, 0.47, 10.07], [5.8, 8.15, 9.14], [1.06, 3.07, 10.12], [9.93, 6.77, 1.84], [8.54, 1.21, 10.51], [1.98, 1.79, 7.51], [3.15, 9.48, 8.14], [8.62, 10.12, 7.99], [0.87, 0.06, 9.95], [9.86, 5.84, 9.63], [4.38, 7.7, 6.31], [0.19, 4.68, 3.88], [8.95, 10.02, 2.71], [5.89, 2.89, 0.59], [5.97, 0.82, 8.46], [5.08, 2.83, 6.48], [8.16, 4.87, 5.74], [8.31, 2.58, 3.96], [4.43, 6.05, 1.0], [9.07, 8.72, 10.1], [2.2, 8.38, 5.29], [9.33, 2.05, 6.11], [8.23, 6.72, 7.93], [0.45, 8.09, 7.75], [4.22, 0.38, 5.66], [6.56, 7.8, 5.4], [7.84, 5.74, 3.38]]}}, "density": {"method": "It's an input.", "g_per_cm3": 2.86}, "pressure": {"method": "The static pressure at that density, in r²SCAN+rVV10 by our DFT code.", "known_error": "It was within 1.5 GPa of VASP's in 19 films. It depends on the quench, and isn't a prediction of a deposited film's stress.", "gpa": -9.9}, "thermal_conductivity": {"method": "Calculated by the harmonic theory of Allen and Feldman, in r²SCAN+rVV10 without spin, by our plane-wave PAW DFT code. That relaxed the cell's atoms again at its volume, to 0.003 eV/Å, and found its force constants by perturbation theory, at 500 eV and the k-point (¼, ¼, ¼). They were interpolated to 4×4×4 wavevectors, with the long-ranged forces of the Born charges. A mode's diffusivity sums its couplings to the others by the heat flux, and we gave that sum's delta function a Gaussian's standard deviation of 1.7 meV, which is four spacings of the lower half of the modes. The modes have Bose–Einstein statistics, and the structure is frozen at every temperature. Anharmonicity, the long free paths of sound waves, any electrons' heat and a film's interfaces are left out.", "known_error": "It failed its check, and can read far too low. For 17 films of silicon nitride, silicon and carbon at room temperature, it gave a median 0.7 of the measured value, and 0.4 to 1.0 for eight in ten. It told them apart no better than one constant does. Hydrogenated silicon came out at a third of the measured value, and a bulk diamond-like carbon at under a tenth. Three carbon films read 0.8 to 1.5 at room temperature, and 0.4 to 0.9 at 100 K.", "cautions": ["Some of these results are doubtful; see the notes after them."], "at_300_k_w_per_m_k": 1.5, "along_x_y_and_z_at_300_k_w_per_m_k": [1.59, 1.5, 1.41], "by_temperature_w_per_m_k": {"100 K": 0.573, "150 K": 0.935, "200 K": 1.19, "250 K": 1.37, "300 K": 1.5, "400 K": 1.66, "500 K": 1.74, "600 K": 1.8}, "notes_on_the_results": {"cautions": ["In this cell, halving or doubling the Gaussian changes the value at 300 K by 12%.", "In this cell, halving or doubling the Gaussian changes the value at 100 K by 25%."]}}, "dielectric_response": {"method": "Perturbation theory in r²SCAN+rVV10 by our DFT code, on a shifted 2×2×2 mesh, with the ions' part from the harmonic modes at Γ. One soft mode can dominate that part in a cell.", "known_error": "These weren't checked against measurements, and defect levels in a quenched cell's gap can inflate them. In 16 cells the electronic constant was a median 7% above that of a method in VASP, and the static one 11%.", "electronic_dielectric_constant": 8.77, "static_dielectric_constant": 14.8, "mean_born_charges_e": {"C": -2.72, "Si": 2.72}}, "notes_on_the_results": {"remarks": ["1 of the 6 melts ended with crystallites or stacked layers, and is left out."]}, "run_times": ["r²SCAN+rVV10 relaxation, perturbation theory with a field and Allen–Feldman sums in our DFT code (100 atoms): 549 s on 16 vCPUs (AMD EPYC)."]}